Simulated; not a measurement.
{"formula": "Gd2YMg3RhIr2", "space_group": "Amm2", "property": "Mössbauer parameters", "of": {"nucleus": "193Ir"}, "method": {"name": "r²SCAN", "program": "dft", "known_error": "These runs use the DFT code's usual PAW data, as the ground state did."}, "notes": ["The hyperfine field rests on the calculated magnetic order, leaves out its orbital and dipolar parts, which can be as large, and isn't given as a value. It has hardly been tested at this nucleus, and may be several times off.", "Spin–orbit coupling is left out, which can move the gradients at and beside Gd and Ir. In our tests it moved some heavy elements' by next to nothing, and Bi's in Bi₂Se₃ by over half.", "The gradients are those of the magnetic state, whose order, uneven filling of the orbitals or slight distortion can give a site a gradient or an asymmetry that the structure's symmetry forbids.", "The remaining notes are on the crystal's structure and ground state.", "r²SCAN can choose the wrong magnetic order in a metal."], "structure": {"cell": {"a": 4.058, "b": 12.606, "c": 7.262}, "sites": [["Gd", "4d", 0, 0.2069, 0], ["Y", "2a", 0, 0, 0.3809], ["Mg", "2b", 0.5, 0, 0.0371], ["Mg", "4e", 0.5, 0.121, 0.6712], ["Rh", "2a", 0, 0, 0.7929], ["Ir", "4e", 0.5, 0.1663, 0.2928]], "relaxed_in": "r²SCAN", "starting_structure": "a calculated one from the Open Quantum Materials Database"}, "values": {"sites": {"Ir": {"isomer_shift_mm_per_s": 2.31, "quadrupole_splitting_mm_per_s": 2.29, "Vzz_1e21_V_per_m2": 14.8, "asymmetry": 0.19, "Vzz_axis": "along a", "contact_hyperfine_field_T": null}}}, "ground_state": {"method": "r²SCAN", "program": "dft", "energy_above_hull_meV_per_atom": 0, "magnetic_order": "antiferromagnetic"}, "notes_on_the_results": {"notes": ["The parameters are for atoms at rest. Velocities are for the γ ray of 73 keV. The splitting has the sign of eQVzz, for the ground level's tabulated quadrupole moment Q of +751 mb (Stone, IAEA, INDC(NDS)-0833, 2021).", "At Ir the calculation gives a contact hyperfine field of zero.", "By Löwdin's projections in the DFT code, Ir's d orbitals hold 8.37 electrons, and dxy + dx²−y² − (dxz + dyz)/2 − dz² is +0.04, with z along the axis of Vzz. These counts move charge from anions to cations, so they compare only between sites with like neighbours, and to about 0.03 electron. A positive imbalance makes Vzz more positive, but uneven p orbitals, which aren't counted, often outweigh it.", "The isomer shift is against Ir metal, from the density at the nucleus by a straight line that is fitted to the measured shifts of 7 sites. So few sites make the known error itself unsure, and five of them are complex ions, which we calculated in salts of our own choice."]}, "run_times": {"this_property": ["r²SCAN single point with electric field gradients (18 atoms, 560 k-points, spin-polarised): 3.0 min on 16 vCPUs (Intel Xeon).", "r²SCAN single point with electric field gradients on a coarser k-mesh as a check (18 atoms, 240 k-points, spin-polarised): 3.0 min on 16 vCPUs (Intel Xeon).", "r²SCAN single point (18 atoms, 240 k-points, spin-polarised): 59 s on 16 vCPUs (AMD EPYC).", "Together these used 1.9 vCPU-hours."]}}